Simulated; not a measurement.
{"formula": "Fr2LiEuCl6", "space_group": "Fm-3m", "property": "relaxed structure and formation energy", "method": {"name": "r²SCAN+rVV10", "program": "dft", "known_error": "On compounds with a large volume per atom in our tests, it missed measured formation enthalpies by 0.06 eV per atom and volumes by 1.7% on average."}, "notes": ["DFT took every step of the relaxation. No distortion of lower symmetry was looked for, except any that an order of spins or orbitals brings, so the crystal may be unstable against one.", "The values with spin–orbit coupling rest on a further run, with no atom moved and the spins started along c. All the others leave it out.", "The hull is built from a list of measured and predicted phases of these elements, in the same method. Most of those were relaxed by a learned potential and then loosely by DFT, which in a few left the potential's cell as it was.", "Our list of phases has no other structure of this formula, so none was compared.", "Nearly all the compounds of Fr from which the hull is built are copies of like elements' compounds, so a missing competing phase is likelier than usual.", "r²SCAN puts Eu's filled 4f levels too high, which narrows the gap of a compound of divalent Eu or closes it, and its volume can be 5% too small. It also binds trivalent Eu too weakly, by about 0.6 eV for each Eu atom beyond its usual error, in our test against measurement.", "Francium has no stable isotope, so this crystal is radioactive.", "Beside the open 4f shell of trivalent Ce, Eu or Yb, the gap in r²SCAN+rVV10 usually opens at the 4f levels, and was 4 to 8 times too narrow in our tests on five oxides.", "r²SCAN+rVV10 can choose the wrong magnetic order, or give one to a crystal that really has none."], "caution": "Some of these results are doubtful; see the notes after them.", "values": {"formation_energy_eV_per_atom": -2.349, "energy_above_hull_meV_per_atom": 0, "band_gap_eV": 0.31, "gap_is_direct": false, "least_direct_gap_eV": 0.4, "density_g_per_cm3": 4.65, "volume_Å3_per_atom": 29.22, "magnetic_order": "ferromagnetic", "kind_of_order_is_decided_in_this_method": false, "net_moment_μB_per_formula_unit": 6.0, "formation_energy_with_spin_orbit_eV_per_atom": -2.355, "band_gap_with_spin_orbit_eV": 0.29, "dimensions_of_bonding": 3, "is_polar": false, "nearest_neighbours_Å": {"Li–Cl": 2.58, "Eu–Cl": 2.68, "Fr–Cl": 3.72}, "neighbours": {"Fr": "12 Cl at 3.72 Å [FrCl₁₂ cuboctahedron]", "Li": "6 Cl at 2.58 Å [LiCl₆ octahedron]", "Eu": "6 Cl at 2.68 Å [EuCl₆ octahedron]", "Cl": "1 Li at 2.58 Å, 1 Eu at 2.68 Å and 4 Fr at 3.72 Å"}, "lowest_mixture_of_other_formulas": [{"formula": "Fr2EuCl5", "space_group": "Pnma", "share_of_atoms": 0.8, "formation_energy_eV_per_atom": -2.373, "structure_is_by_analogy": true}, {"formula": "LiCl", "space_group": "Fm-3m", "share_of_atoms": 0.2, "formation_energy_eV_per_atom": -2.126, "structure_is_from": "the Materials Project"}], "energy_above_that_mixture_meV_per_atom": -26}, "structure": {"cell": {"a": 10.534}, "sites": [["Fr", "8c", 0.25, 0.25, 0.25], ["Li", "4a", 0, 0, 0], ["Eu", "4b", 0.5, 0.5, 0.5], ["Cl", "24e", 0.2454, 0, 0]], "relaxed_in": "r²SCAN+rVV10", "before_relaxation": {"source": "a guess, made by putting other elements into another crystal's structure, with its cell estimated from like compounds, by learned potentials and a fit to DFT's volumes", "space_group": "Fm-3m", "cell": {"a": 10.663}, "sites": [["Fr", "8c", 0.25, 0.25, 0.25], ["Li", "4a", 0, 0, 0], ["Eu", "4b", 0.5, 0.5, 0.5], ["Cl", "24e", 0.2447, 0, 0]]}}, "notes_on_the_results": {"notes": ["Another state ties with parallel spins, which are shown by convention.", "Through its 6 Cl, Li shares corners with 6 Eu. Through its 6 Cl, Eu shares corners with 6 Li. That count leaves out Fr.", "The formation energy is relative to bcc Fr (a calculated form, as the solid has never been made), bcc Li, distorted bcc Eu (antiferromagnetic in r²SCAN+rVV10) and Cl₂ molecules.", "The relaxed crystal is itself among the listed phases, one built by analogy with a form of Cs₂LiSmCl₆.", "Its Eu has a moment of about 6 μB, which marks it as trivalent, or nearly so. The real trivalent ion has no moment in its ground state, since its orbital moment, which is left out here, cancels its spin. r²SCAN+rVV10 also puts its one empty majority-spin 4f level at or just above the Fermi level, which closes any real gap or makes it far too narrow.", "The magnetic order is undecided, since the lowest states are too close to rank with confidence. The spins lie 7.4 Å or more apart and hardly couple, so they would be paramagnetic at all but the lowest temperatures.", "A distortion to a lower symmetry strains the crystal by up to 0.8%, which is averaged out in the structure that is given.", "The band gap is indirect, from Γ to L. Both edges of the gap belong to the majority spin. The least direct gap within one spin lies at L.", "Spin–orbit coupling changes the gap by at most a third, and on average narrows the direct gaps by under a third of the least one, so the bands are taken not to be inverted by it."]}, "run_times": {"relaxation_and_ground_state": ["r²SCAN+rVV10 single point, 11 runs (spin-polarised): from 20 s to 68 s (both of those: 10 atoms, 4×4×4 k-mesh, light settings) on 4 vCPUs, summing to 8.0 min.", "r²SCAN+rVV10 single point, 6 runs (spin-polarised): from 14 s (20 atoms, 32 k-points, light settings) to 63 s (20 atoms, 72 k-points) on 16 vCPUs, summing to 2.9 min.", "r²SCAN+rVV10 relaxation, 3 runs (spin-polarised): from 74 s (10 atoms, 5×5×5 k-mesh, 5 steps) to 2.1 min (20 atoms, 36 k-points, 5 steps) on 16 vCPUs (Intel Xeon), summing to 4.8 min.", "r²SCAN+rVV10 single point with band energies, 3 runs (10 atoms, 5×5×5 k-mesh, spin-polarised): from 15 s (bands at 12 k-points) to 24 s (bands at 26 k-points) on 16 vCPUs, summing to 59 s.", "r²SCAN+rVV10 single point with band energies (10 atoms, 50 k-points, bands at 11 k-points, spin-polarised): 1.8 min on 4 vCPUs (Intel Xeon).", "r²SCAN+rVV10+SOC single point with band energies, 2 runs (10 atoms, 50 k-points): 2.0 min (bands at 11 k-points) and 3.5 min (with a search for the band edges over many further k-points) on 16 vCPUs (AMD EPYC).", "Together these used 4.4 vCPU-hours."]}}